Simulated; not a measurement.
{"material": "amorphous P₂Si₂O₉ on 4H-SiC", "family": "amorphous insulators on GaN and silicon carbide", "design": {"channel": "4H-SiC", "host": "P", "guest": "Si", "share": 0.5, "nitrogen": 0}, "what": "one periodic stack of amorphous P₂Si₂O₉ and 4H-SiC(0001), with two interfaces", "formula": "C120H24O84P16Si136", "method": "Quenched from the melt with the learned potential PET-MAD, and partly relaxed in r²SCAN with the channel's inner planes held. The barriers use this stack's line-up, HSE06 edges for the channel, and dielectric-dependent PBE0 edges for the vibrating glass. The channel is two mirrored halves, whose backs are capped with hydrogen and face each other across a gap.", "check_against_measurements": {"summary": "Barriers for holes were compared with 18 photoemission values from three groups, mostly of simple oxides on GaN. A change of insulator within one group's values was 0.63 eV off, against 1.03 eV for predicting no change, but among the metal oxides alone it was hardly better than predicting no change. Barriers for electrons failed the same check (1.6 eV off, no better than no change), and oxynitrides, the interface's own dipole and the other properties are unchecked.", "properties": {"barrier for holes": {"bar": "missed, with an error in a change of 0.63 eV, where 0.5 was allowed and predicting no change gives 1.03", "least_change_taken_as_resolved": "0.65 eV"}}, "failed": {"barrier for electrons": "an error in a change of 1.63 eV, against a bar of 0.50 and 1.60 for predicting no change"}}, "known_limit": "Against 12 measured cases on GaN and SiC, ten of this method's conduction edges were within about 0.8 eV, as often high as low. MgO's was about 3 eV too low, and that of an oxide of Al and Ti 1.5 eV too high. So a change in the barrier for electrons between insulators was no better than predicting none.", "caveats": ["By our own rule, a cell is partly crystallised if its cations' strongest Bragg peak is over half a perfect crystal's. Glassy ones have 0.15 to 0.4 of it, and some lie between.", "The hybrid's gaps of these glasses can miss those of real films by about 2 eV either way. Silica's is 9.9 eV against a measured 8.9 (Afanas'ev and Stesmans, 2000), and MgO's barriers on GaN are 2.3 eV for holes and 0.1 for electrons, against a measured 1.2 and 2.8 (Supardan and colleagues, 2019)."], "against_photoemission": "This very pair wasn't compared. In the check's SiO₂ on 4H-SiC, the insulator's conduction edge over the channel's valence edge is 0.13 eV above one group's measured value, and the barrier for holes is 0.88 eV above one group's measured value. This design may miss by another amount.", "quench_ps": 13.8, "partly_crystallised": false, "strongest_bragg_peak_of_the_cations": 0.264, "barriers_ev": {"electrons": 3.81, "holes": 2.251}, "r2scan_gap_at_one_k_point_ev": 1.639, "largest_force_left_ev_angstrom": 0.054, "structure_from_learned_potential": {"lattice_angstrom": [[9.228, 5.328, 0.0], [-9.228, 5.328, 0.0], [0.0, 0.0, 46.81]], "sites_fractional": [["Si", 0.0043, 0.5025, 0.5866], ["Si", 0.1722, 0.8382, 0.586], ["Si", 0.0001, 0.9983, 0.5868], ["Si", 0.1667, 0.3347, 0.5837], ["Si", 0.3399, 0.6739, 0.5852], ["Si", 0.333, 0.1706, 0.5859], ["Si", 0.4967, 0.4965, 0.5851], ["Si", 0.6615, 0.8282, 0.5861], ["Si", 0.5033, 0.0062, 0.5829], ["Si", 0.6686, 0.3337, 0.5846], ["Si", 0.8345, 0.6652, 0.5862], ["Si", 0.8313, 0.1669, 0.5852], ["C", 0.1702, 0.6696, 0.573], ["C", 0.3344, 0.0045, 0.5719], ["C", 0.1648, 0.1653, 0.5718], ["C", 0.3345, 0.5042, 0.5714], ["C", 0.5029, 0.8373, 0.5712], ["C", 0.5012, 0.3334, 0.5718], ["C", 0.6665, 0.6645, 0.573], ["C", 0.8316, 0.9975, 0.5739], ["C", 0.6699, 0.17, 0.5699], ["C", 0.8365, 0.501, 0.5726], ["C", 0.0013, 0.8328, 0.573], ["C", 0.9992, 0.3338, 0.5725], ["Si", 0.1672, 0.6671, 0.532], ["Si", 0.3331, 0.0011, 0.5315], ["Si", 0.1661, 0.1658, 0.5316], ["Si", 0.3336, 0.5011, 0.5314], ["Si", 0.5007, 0.8338, 0.5312], ["Si", 0.5, 0.333, 0.5315], ["Si", 0.6667, 0.6661, 0.532], ["Si", 0.8328, 0.9994, 0.5323], ["Si", 0.6674, 0.1674, 0.5307], ["Si", 0.834, 0.5003, 0.5319], ["Si", 0.0003, 0.8333, 0.5321], ["Si", 0.9994, 0.3335, 0.5318], ["C", 0.1667, 0.5, 0.5183], ["C", 0.3333, 0.8333, 0.5183], ["C", 0.1667, 1.0, 0.5183], ["C", 0.3333, 0.3333, 0.5183], ["C", 0.5, 0.6667, 0.5183], ["C", 0.5, 0.1667, 0.5183], ["C", 0.6667, 0.5, 0.5183], ["C", 0.8333, 0.8333, 0.5183], ["C", 0.6667, 1.0, 0.5183], ["C", 0.8333, 0.3333, 0.5183], ["C", 0.0, 0.6667, 0.5183], ["C", 0.0, 0.1667, 0.5183], ["Si", 0.1667, 0.5, 0.4779], ["Si", 0.3333, 0.8333, 0.4779], ["Si", 0.1667, 1.0, 0.4779], ["Si", 0.3333, 0.3333, 0.4779], ["Si", 0.5, 0.6667, 0.4779], ["Si", 0.5, 0.1667, 0.4779], ["Si", 0.6667, 0.5, 0.4779], ["Si", 0.8333, 0.8333, 0.4779], ["Si", 0.6667, 1.0, 0.4779], ["Si", 0.8333, 0.3333, 0.4779], ["Si", 0.0, 0.6667, 0.4779], ["Si", 0.0, 0.1667, 0.4779], ["C", 0.1667, 0.6667, 0.4644], ["C", 0.3333, 0.0, 0.4644], ["C", 0.1667, 0.1667, 0.4644], ["C", 0.3333, 0.5, 0.4644], ["C", 0.5, 0.8333, 0.4644], ["C", 0.5, 0.3333, 0.4644], ["C", 0.6667, 0.6667, 0.4644], ["C", 0.8333, 0.0, 0.4644], ["C", 0.6667, 0.1667, 0.4644], ["C", 0.8333, 0.5, 0.4644], ["C", 0.0, 0.8333, 0.4644], ["C", 0.0, 0.3333, 0.4644], ["Si", 0.1667, 0.6667, 0.4241], ["Si", 0.3333, 0.0, 0.4241], ["Si", 0.1667, 0.1667, 0.4241], ["Si", 0.3333, 0.5, 0.4241], ["Si", 0.5, 0.8333, 0.4241], ["Si", 0.5, 0.3333, 0.4241], ["Si", 0.6667, 0.6667, 0.4241], ["Si", 0.8333, 0.0, 0.4241], ["Si", 0.6667, 0.1667, 0.4241], ["Si", 0.8333, 0.5, 0.4241], ["Si", 0.0, 0.8333, 0.4241], ["Si", 0.0, 0.3333, 0.4241], ["C", 1.0, 0.5, 0.4107], ["C", 0.1667, 0.8333, 0.4107], ["C", 0.0, 0.0, 0.4107], ["C", 0.1667, 0.3333, 0.4107], ["C", 0.3333, 0.6667, 0.4107], ["C", 0.3333, 0.1667, 0.4107], ["C", 0.5, 0.5, 0.4107], ["C", 0.6667, 0.8333, 0.4107], ["C", 0.5, 1.0, 0.4107], ["C", 0.6667, 0.3333, 0.4107], ["C", 0.8333, 0.6667, 0.4107], ["C", 0.8333, 0.1667, 0.4107], ["Si", 1.0, 0.5, 0.3703], ["Si", 0.1667, 0.8333, 0.3703], ["Si", 0.0, 0.0, 0.3703], ["Si", 0.1667, 0.3333, 0.3703], ["Si", 0.3333, 0.6667, 0.3703], ["Si", 0.3333, 0.1667, 0.3703], ["Si", 0.5, 0.5, 0.3703], ["Si", 0.6667, 0.8333, 0.3703], ["Si", 0.5, 1.0, 0.3703], ["Si", 0.6667, 0.3333, 0.3703], ["Si", 0.8333, 0.6667, 0.3703], ["Si", 0.8333, 0.1667, 0.3703], ["C", 0.1667, 0.6667, 0.3568], ["C", 0.3333, 0.0, 0.3568], ["C", 0.1667, 0.1667, 0.3568], ["C", 0.3333, 0.5, 0.3568], ["C", 0.5, 0.8333, 0.3568], ["C", 0.5, 0.3333, 0.3568], ["C", 0.6667, 0.6667, 0.3568], ["C", 0.8333, 0.0, 0.3568], ["C", 0.6667, 0.1667, 0.3568], ["C", 0.8333, 0.5, 0.3568], ["C", 0.0, 0.8333, 0.3568], ["C", 0.0, 0.3333, 0.3568], ["H", 0.1667, 0.6667, 0.3339], ["H", 0.3333, 0.0, 0.3339], ["H", 0.1667, 0.1667, 0.3339], ["H", 0.3333, 0.5, 0.3339], ["H", 0.5, 0.8333, 0.3339], ["H", 0.5, 0.3333, 0.3339], ["H", 0.6667, 0.6667, 0.3339], ["H", 0.8333, 0.0, 0.3339], ["H", 0.6667, 0.1667, 0.3339], ["H", 0.8333, 0.5, 0.3339], ["H", 0.0, 0.8333, 0.3339], ["H", 0.0, 0.3333, 0.3339], ["Si", 0.9951, 0.5, 0.0017], ["Si", 0.1695, 0.8363, 0.9989], ["Si", 0.0008, 0.0077, 0.9961], ["Si", 0.1709, 0.3401, 0.0007], ["Si", 0.33, 0.6619, 0.0003], ["Si", 0.3352, 0.1718, 0.0005], ["Si", 0.5081, 0.5062, 0.0019], ["Si", 0.6665, 0.8288, 0.0001], ["Si", 0.4957, 0.9958, 0.999], ["Si", 0.6655, 0.3336, 0.0012], ["Si", 0.8315, 0.6681, 0.0015], ["Si", 0.8317, 0.1699, 0.0005], ["C", 0.1655, 0.6679, 0.013], ["C", 0.3336, 0.0024, 0.013], ["C", 0.1657, 0.1691, 0.0123], ["C", 0.3375, 0.502, 0.0142], ["C", 0.4987, 0.8309, 0.0123], ["C", 0.501, 0.3357, 0.0138], ["C", 0.6695, 0.6701, 0.016], ["C", 0.833, 0.0012, 0.0114], ["C", 0.6622, 0.1637, 0.0135], ["C", 0.8306, 0.5015, 0.0149], ["C", 0.0023, 0.839, 0.011], ["C", 0.0012, 0.3349, 0.014], ["Si", 0.1665, 0.6671, 0.0537], ["Si", 0.3335, 0.0005, 0.0536], ["Si", 0.1657, 0.1665, 0.0534], ["Si", 0.3341, 0.5005, 0.0543], ["Si", 0.4999, 0.8329, 0.0534], ["Si", 0.5003, 0.3336, 0.0542], ["Si", 0.6671, 0.6673, 0.055], ["Si", 0.8337, 0.0001, 0.0531], ["Si", 0.6654, 0.1656, 0.0538], ["Si", 0.8326, 0.5003, 0.0545], ["Si", 0.0008, 0.8352, 0.0529], ["Si", 0.0003, 0.3334, 0.0541], ["C", 0.1667, 0.5, 0.0671], ["C", 0.3333, 0.8333, 0.0671], ["C", 0.1667, 1.0, 0.0671], ["C", 0.3333, 0.3333, 0.0671], ["C", 0.5, 0.6667, 0.0671], ["C", 0.5, 0.1667, 0.0671], ["C", 0.6667, 0.5, 0.0671], ["C", 0.8333, 0.8333, 0.0671], ["C", 0.6667, 1.0, 0.0671], ["C", 0.8333, 0.3333, 0.0671], ["C", 0.0, 0.6667, 0.0671], ["C", 0.0, 0.1667, 0.0671], ["Si", 0.1667, 0.5, 0.1076], ["Si", 0.3333, 0.8333, 0.1076], ["Si", 0.1667, 1.0, 0.1076], ["Si", 0.3333, 0.3333, 0.1076], ["Si", 0.5, 0.6667, 0.1076], ["Si", 0.5, 0.1667, 0.1076], ["Si", 0.6667, 0.5, 0.1076], ["Si", 0.8333, 0.8333, 0.1076], ["Si", 0.6667, 1.0, 0.1076], ["Si", 0.8333, 0.3333, 0.1076], ["Si", 0.0, 0.6667, 0.1076], ["Si", 0.0, 0.1667, 0.1076], ["C", 0.1667, 0.6667, 0.1211], ["C", 0.3333, 0.0, 0.1211], ["C", 0.1667, 0.1667, 0.1211], ["C", 0.3333, 0.5, 0.1211], ["C", 0.5, 0.8333, 0.1211], ["C", 0.5, 0.3333, 0.1211], ["C", 0.6667, 0.6667, 0.1211], ["C", 0.8333, 0.0, 0.1211], ["C", 0.6667, 0.1667, 0.1211], ["C", 0.8333, 0.5, 0.1211], ["C", 0.0, 0.8333, 0.1211], ["C", 0.0, 0.3333, 0.1211], ["Si", 0.1667, 0.6667, 0.1614], ["Si", 0.3333, 0.0, 0.1614], ["Si", 0.1667, 0.1667, 0.1614], ["Si", 0.3333, 0.5, 0.1614], ["Si", 0.5, 0.8333, 0.1614], ["Si", 0.5, 0.3333, 0.1614], ["Si", 0.6667, 0.6667, 0.1614], ["Si", 0.8333, 0.0, 0.1614], ["Si", 0.6667, 0.1667, 0.1614], ["Si", 0.8333, 0.5, 0.1614], ["Si", 0.0, 0.8333, 0.1614], ["Si", 0.0, 0.3333, 0.1614], ["C", 1.0, 0.5, 0.1747], ["C", 0.1667, 0.8333, 0.1747], ["C", 0.0, 0.0, 0.1747], ["C", 0.1667, 0.3333, 0.1747], ["C", 0.3333, 0.6667, 0.1747], ["C", 0.3333, 0.1667, 0.1747], ["C", 0.5, 0.5, 0.1747], ["C", 0.6667, 0.8333, 0.1747], ["C", 0.5, 1.0, 0.1747], ["C", 0.6667, 0.3333, 0.1747], ["C", 0.8333, 0.6667, 0.1747], ["C", 0.8333, 0.1667, 0.1747], ["Si", 1.0, 0.5, 0.2152], ["Si", 0.1667, 0.8333, 0.2152], ["Si", 0.0, 0.0, 0.2152], ["Si", 0.1667, 0.3333, 0.2152], ["Si", 0.3333, 0.6667, 0.2152], ["Si", 0.3333, 0.1667, 0.2152], ["Si", 0.5, 0.5, 0.2152], ["Si", 0.6667, 0.8333, 0.2152], ["Si", 0.5, 1.0, 0.2152], ["Si", 0.6667, 0.3333, 0.2152], ["Si", 0.8333, 0.6667, 0.2152], ["Si", 0.8333, 0.1667, 0.2152], ["C", 0.1667, 0.6667, 0.2286], ["C", 0.3333, 0.0, 0.2286], ["C", 0.1667, 0.1667, 0.2286], ["C", 0.3333, 0.5, 0.2286], ["C", 0.5, 0.8333, 0.2286], ["C", 0.5, 0.3333, 0.2286], ["C", 0.6667, 0.6667, 0.2286], ["C", 0.8333, 0.0, 0.2286], ["C", 0.6667, 0.1667, 0.2286], ["C", 0.8333, 0.5, 0.2286], ["C", 0.0, 0.8333, 0.2286], ["C", 0.0, 0.3333, 0.2286], ["H", 0.1667, 0.6667, 0.2515], ["H", 0.3333, 0.0, 0.2515], ["H", 0.1667, 0.1667, 0.2515], ["H", 0.3333, 0.5, 0.2515], ["H", 0.5, 0.8333, 0.2515], ["H", 0.5, 0.3333, 0.2515], ["H", 0.6667, 0.6667, 0.2515], ["H", 0.8333, 0.0, 0.2515], ["H", 0.6667, 0.1667, 0.2515], ["H", 0.8333, 0.5, 0.2515], ["H", 0.0, 0.8333, 0.2515], ["H", 0.0, 0.3333, 0.2515], ["P", 0.4965, 0.7397, 0.6422], ["O", 0.8642, 0.799, 0.6642], ["O", 0.5989, 0.04, 0.8321], ["O", 0.91, 0.2269, 0.7406], ["P", 0.6721, 0.6612, 0.9511], ["O", 0.064, 0.6454, 0.7712], ["O", 0.8105, 0.0086, 0.8363], ["Si", 0.9996, 0.8966, 0.8761], ["P", 0.0837, 0.3157, 0.7415], ["O", 0.5434, 0.3489, 0.7381], ["O", 0.0033, 0.0303, 0.9609], ["O", 0.5821, 0.3386, 0.7919], ["O", 0.4543, 0.6232, 0.6625], ["O", 0.5203, 0.0306, 0.6173], ["O", 0.8992, 0.3287, 0.7895], ["O", 0.1274, 0.4838, 0.9284], ["Si", 0.6627, 0.1684, 0.6316], ["O", 0.9589, 0.9441, 0.906], ["O", 0.7171, 0.7034, 0.8145], ["O", 0.4719, 0.9687, 0.964], ["O", 0.9916, 0.2014, 0.9164], ["O", 0.6324, 0.795, 0.6211], ["O", 0.1808, 0.3371, 0.6182], ["O", 0.1329, 0.9447, 0.6661], ["O", 0.5903, 0.686, 0.8622], ["O", 0.3521, 0.0516, 0.9253], ["Si", 0.9697, 0.3271, 0.8194], ["O", 0.9629, 0.4814, 0.9677], ["Si", 0.4638, 0.0651, 0.84], ["O", 0.6517, 0.2015, 0.7601], ["O", 0.0444, 0.0349, 0.8543], ["O", 0.9103, 0.5746, 0.6642], ["O", 0.3423, 0.1875, 0.9661], ["Si", 0.2168, 0.8632, 0.6546], ["Si", 0.3212, 0.337, 0.6333], ["O", 0.0521, 0.4024, 0.6687], ["P", 0.5411, 0.2618, 0.7618], ["O", 0.181, 0.6995, 0.6622], ["Si", 0.8238, 0.3374, 0.9537], ["O", 0.2061, 0.682, 0.8653], ["O", 0.0293, 0.4228, 0.8784], ["P", 0.263, 0.5019, 0.9443], ["O", 0.5416, 0.9806, 0.7091], ["P", 0.8245, 0.6734, 0.8291], ["O", 0.7523, 0.5059, 0.8344], ["O", 0.0874, 0.49, 0.8292], ["O", 0.1913, 0.3649, 0.9658], ["P", 0.1673, 0.5221, 0.8593], ["O", 0.1574, 0.9067, 0.7784], ["O", 0.679, 0.3314, 0.9663], ["P", 0.0101, 0.7589, 0.7775], ["P", 0.5237, 0.9918, 0.6788], ["P", 0.327, 0.9649, 0.7812], ["O", 0.1263, 0.8631, 0.8837], ["P", 0.9733, 0.0582, 0.8266], ["O", 0.5223, 0.2373, 0.8437], ["Si", 0.3309, 0.9113, 0.9428], ["O", 0.8094, 0.6669, 0.9668], ["O", 0.0173, 0.5075, 0.6211], ["O", 0.684, 0.6627, 0.9206], ["O", 0.9763, 0.9789, 0.8018], ["O", 0.6398, 0.145, 0.6657], ["P", 0.5358, 0.6351, 0.8333], ["O", 0.6715, 0.3161, 0.6196], ["Si", 0.9981, 0.3524, 0.9098], ["Si", 0.998, 0.9637, 0.6558], ["O", 0.4898, 0.4655, 0.8287], ["Si", 0.2592, 0.8312, 0.8832], ["O", 0.1893, 0.8437, 0.964], ["O", 0.9658, 0.7173, 0.811], ["O", 0.3676, 0.7044, 0.6203], ["O", 0.3093, 0.6371, 0.9653], ["O", 0.551, 0.8881, 0.6584], ["Si", 0.1067, 0.2837, 0.6766], ["O", 0.6674, 0.7979, 0.9654], ["O", 0.7175, 0.0729, 0.8817], ["O", 0.3883, 0.1195, 0.7665], ["O", 0.38, 0.8732, 0.7706], ["O", 0.8967, 0.7493, 0.7593], ["O", 0.1262, 0.2938, 0.7113], ["O", 0.4891, 0.3239, 0.9213], ["O", 0.3888, 0.9701, 0.8678], ["O", 0.8077, 0.1669, 0.6202], ["O", 0.5403, 0.5281, 0.9674], ["Si", 0.5803, 0.3844, 0.8251], ["O", 0.8293, 0.195, 0.9661], ["P", 0.0373, 0.5702, 0.7402], ["O", 0.3269, 0.1939, 0.6209], ["O", 0.2686, 0.3232, 0.6658], ["Si", 0.8255, 0.2939, 0.7583], ["O", 0.2805, 0.4856, 0.8624], ["O", 0.1494, 0.2828, 0.7652], ["O", 0.8333, 0.2535, 0.8415], ["O", 0.4563, 0.6777, 0.8141], ["O", 0.8819, 0.7505, 0.8583], ["P", 0.3612, 0.1994, 0.9323], ["Si", 0.0419, 0.5414, 0.6553], ["O", 0.4674, 0.4718, 0.6194], ["O", 0.3763, 0.9703, 0.6679], ["O", 0.3471, 0.0036, 0.814], ["P", 0.8072, 0.6349, 0.6545], ["O", 0.0774, 0.6691, 0.7163], ["O", 0.0018, 0.1077, 0.6698], ["O", 0.6598, 0.5375, 0.6634], ["O", 0.3765, 0.5144, 0.9258], ["O", 0.3036, 0.8067, 0.9154], ["O", 0.0448, 0.2262, 0.8234], ["O", 0.8733, 0.4482, 0.7424], ["O", 0.1225, 0.4839, 0.7427], ["P", 0.7372, 0.0908, 0.851], ["O", 0.1927, 0.8566, 0.6202], ["Si", 0.0353, 0.0838, 0.9271], ["O", 0.848, 0.3425, 0.9201], ["O", 0.2102, 0.1718, 0.9219], ["O", 0.9959, 0.9887, 0.6215], ["O", 0.8388, 0.6592, 0.6209]]}, "structure_after_r2scan": {"lattice_angstrom": [[9.228, 5.328, 0.0], [-9.228, 5.328, 0.0], [0.0, 0.0, 46.81]], "sites_fractional": [["Si", 0.0037, 0.5016, 0.5865], ["Si", 0.1712, 0.8369, 0.5859], ["Si", 0.9993, 0.9971, 0.5866], ["Si", 0.1662, 0.3336, 0.5837], ["Si", 0.3388, 0.6725, 0.585], ["Si", 0.3323, 0.1694, 0.5857], ["Si", 0.496, 0.4951, 0.5849], ["Si", 0.6609, 0.8275, 0.5859], ["Si", 0.5024, 0.0046, 0.5828], ["Si", 0.6677, 0.3324, 0.5845], ["Si", 0.8338, 0.664, 0.5861], ["Si", 0.8308, 0.166, 0.5852], ["C", 0.1694, 0.6686, 0.5729], ["C", 0.3337, 0.0032, 0.5719], ["C", 0.1639, 0.1642, 0.5717], ["C", 0.3337, 0.5032, 0.5713], ["C", 0.5021, 0.8362, 0.5711], ["C", 0.501, 0.3324, 0.5716], ["C", 0.6661, 0.6638, 0.573], ["C", 0.8312, 0.9969, 0.5738], ["C", 0.669, 0.1686, 0.5699], ["C", 0.8357, 0.5, 0.5726], ["C", 0.0006, 0.8318, 0.5729], ["C", 0.9988, 0.3331, 0.5725], ["Si", 0.1671, 0.6668, 0.5321], ["Si", 0.3331, 0.001, 0.5316], ["Si", 0.1659, 0.1655, 0.5317], ["Si", 0.3335, 0.501, 0.5314], ["Si", 0.5006, 0.8337, 0.5313], ["Si", 0.5001, 0.3328, 0.5316], ["Si", 0.6665, 0.6659, 0.5321], ["Si", 0.8327, 0.9992, 0.5323], ["Si", 0.6673, 0.1672, 0.5308], ["Si", 0.8339, 0.4999, 0.532], ["Si", 0.0002, 0.833, 0.5322], ["Si", 0.9994, 0.3332, 0.5319], ["C", 0.1667, 0.5, 0.5183], ["C", 0.3333, 0.8333, 0.5183], ["C", 0.1667, 1.0, 0.5183], ["C", 0.3333, 0.3333, 0.5183], ["C", 0.5, 0.6667, 0.5183], ["C", 0.5, 0.1667, 0.5183], ["C", 0.6667, 0.5, 0.5183], ["C", 0.8333, 0.8333, 0.5183], ["C", 0.6667, 1.0, 0.5183], ["C", 0.8333, 0.3333, 0.5183], ["C", 0.0, 0.6667, 0.5183], ["C", 0.0, 0.1667, 0.5183], ["Si", 0.1667, 0.5, 0.4779], ["Si", 0.3333, 0.8333, 0.4779], ["Si", 0.1667, 1.0, 0.4779], ["Si", 0.3333, 0.3333, 0.4779], ["Si", 0.5, 0.6667, 0.4779], ["Si", 0.5, 0.1667, 0.4779], ["Si", 0.6667, 0.5, 0.4779], ["Si", 0.8333, 0.8333, 0.4779], ["Si", 0.6667, 1.0, 0.4779], ["Si", 0.8333, 0.3333, 0.4779], ["Si", 0.0, 0.6667, 0.4779], ["Si", 0.0, 0.1667, 0.4779], ["C", 0.1667, 0.6667, 0.4644], ["C", 0.3333, 0.0, 0.4644], ["C", 0.1667, 0.1667, 0.4644], ["C", 0.3333, 0.5, 0.4644], ["C", 0.5, 0.8333, 0.4644], ["C", 0.5, 0.3333, 0.4644], ["C", 0.6667, 0.6667, 0.4644], ["C", 0.8333, 0.0, 0.4644], ["C", 0.6667, 0.1667, 0.4644], ["C", 0.8333, 0.5, 0.4644], ["C", 0.0, 0.8333, 0.4644], ["C", 0.0, 0.3333, 0.4644], ["Si", 0.1667, 0.6667, 0.4241], ["Si", 0.3333, 0.0, 0.4241], ["Si", 0.1667, 0.1667, 0.4241], ["Si", 0.3333, 0.5, 0.4241], ["Si", 0.5, 0.8333, 0.4241], ["Si", 0.5, 0.3333, 0.4241], ["Si", 0.6667, 0.6667, 0.4241], ["Si", 0.8333, 0.0, 0.4241], ["Si", 0.6667, 0.1667, 0.4241], ["Si", 0.8333, 0.5, 0.4241], ["Si", 0.0, 0.8333, 0.4241], ["Si", 0.0, 0.3333, 0.4241], ["C", 1.0, 0.5, 0.4107], ["C", 0.1667, 0.8333, 0.4107], ["C", 0.0, 0.0, 0.4107], ["C", 0.1667, 0.3333, 0.4107], ["C", 0.3333, 0.6667, 0.4107], ["C", 0.3333, 0.1667, 0.4107], ["C", 0.5, 0.5, 0.4107], ["C", 0.6667, 0.8333, 0.4107], ["C", 0.5, 1.0, 0.4107], ["C", 0.6667, 0.3333, 0.4107], ["C", 0.8333, 0.6667, 0.4107], ["C", 0.8333, 0.1667, 0.4107], ["Si", 1.0, 0.5, 0.3703], ["Si", 0.1667, 0.8333, 0.3703], ["Si", 0.0, 0.0, 0.3703], ["Si", 0.1667, 0.3333, 0.3703], ["Si", 0.3333, 0.6667, 0.3703], ["Si", 0.3333, 0.1667, 0.3703], ["Si", 0.5, 0.5, 0.3703], ["Si", 0.6667, 0.8333, 0.3703], ["Si", 0.5, 1.0, 0.3703], ["Si", 0.6667, 0.3333, 0.3703], ["Si", 0.8333, 0.6667, 0.3703], ["Si", 0.8333, 0.1667, 0.3703], ["C", 0.1667, 0.6667, 0.3568], ["C", 0.3333, 0.0, 0.3568], ["C", 0.1667, 0.1667, 0.3568], ["C", 0.3333, 0.5, 0.3568], ["C", 0.5, 0.8333, 0.3568], ["C", 0.5, 0.3333, 0.3568], ["C", 0.6667, 0.6667, 0.3568], ["C", 0.8333, 0.0, 0.3568], ["C", 0.6667, 0.1667, 0.3568], ["C", 0.8333, 0.5, 0.3568], ["C", 0.0, 0.8333, 0.3568], ["C", 0.0, 0.3333, 0.3568], ["H", 0.1667, 0.6667, 0.3339], ["H", 0.3333, 0.0, 0.3339], ["H", 0.1667, 0.1667, 0.3339], ["H", 0.3333, 0.5, 0.3339], ["H", 0.5, 0.8333, 0.3339], ["H", 0.5, 0.3333, 0.3339], ["H", 0.6667, 0.6667, 0.3339], ["H", 0.8333, 0.0, 0.3339], ["H", 0.6667, 0.1667, 0.3339], ["H", 0.8333, 0.5, 0.3339], ["H", 0.0, 0.8333, 0.3339], ["H", 0.0, 0.3333, 0.3339], ["Si", 0.994, 0.4982, 0.0015], ["Si", 0.1679, 0.8341, 0.9994], ["Si", 0.9997, 0.0039, 0.9967], ["Si", 0.1698, 0.3371, 0.0007], ["Si", 0.3276, 0.6589, 0.0002], ["Si", 0.3344, 0.169, 0.0002], ["Si", 0.5068, 0.5039, 0.0017], ["Si", 0.6651, 0.8272, 0.0001], ["Si", 0.4942, 0.9934, 0.9992], ["Si", 0.6645, 0.3317, 0.001], ["Si", 0.8305, 0.6663, 0.0014], ["Si", 0.831, 0.1681, 0.0005], ["C", 0.1642, 0.6658, 0.0131], ["C", 0.3326, 0.0008, 0.0133], ["C", 0.1654, 0.1668, 0.0122], ["C", 0.3364, 0.4999, 0.0141], ["C", 0.4972, 0.8285, 0.0122], ["C", 0.4997, 0.3335, 0.0136], ["C", 0.6683, 0.6683, 0.0159], ["C", 0.832, 0.9995, 0.0115], ["C", 0.6612, 0.1618, 0.0135], ["C", 0.8299, 0.5001, 0.0147], ["C", 0.0009, 0.8362, 0.0114], ["C", 0.0009, 0.3334, 0.0139], ["Si", 0.1661, 0.6665, 0.0537], ["Si", 0.3334, 0.0003, 0.0536], ["Si", 0.1658, 0.1661, 0.0533], ["Si", 0.3341, 0.5002, 0.0541], ["Si", 0.4995, 0.8322, 0.0533], ["Si", 0.5002, 0.3333, 0.054], ["Si", 0.6668, 0.6669, 0.0548], ["Si", 0.8333, 0.9998, 0.053], ["Si", 0.665, 0.1651, 0.0537], ["Si", 0.8324, 0.5001, 0.0543], ["Si", 0.0004, 0.8345, 0.053], ["Si", 0.0003, 0.3332, 0.0539], ["C", 0.1667, 0.5, 0.0671], ["C", 0.3333, 0.8333, 0.0671], ["C", 0.1667, 1.0, 0.0671], ["C", 0.3333, 0.3333, 0.0671], ["C", 0.5, 0.6667, 0.0671], ["C", 0.5, 0.1667, 0.0671], ["C", 0.6667, 0.5, 0.0671], ["C", 0.8333, 0.8333, 0.0671], ["C", 0.6667, 1.0, 0.0671], ["C", 0.8333, 0.3333, 0.0671], ["C", 0.0, 0.6667, 0.0671], ["C", 0.0, 0.1667, 0.0671], ["Si", 0.1667, 0.5, 0.1076], ["Si", 0.3333, 0.8333, 0.1076], ["Si", 0.1667, 1.0, 0.1076], ["Si", 0.3333, 0.3333, 0.1076], ["Si", 0.5, 0.6667, 0.1076], ["Si", 0.5, 0.1667, 0.1076], ["Si", 0.6667, 0.5, 0.1076], ["Si", 0.8333, 0.8333, 0.1076], ["Si", 0.6667, 1.0, 0.1076], ["Si", 0.8333, 0.3333, 0.1076], ["Si", 0.0, 0.6667, 0.1076], ["Si", 0.0, 0.1667, 0.1076], ["C", 0.1667, 0.6667, 0.1211], ["C", 0.3333, 0.0, 0.1211], ["C", 0.1667, 0.1667, 0.1211], ["C", 0.3333, 0.5, 0.1211], ["C", 0.5, 0.8333, 0.1211], ["C", 0.5, 0.3333, 0.1211], ["C", 0.6667, 0.6667, 0.1211], ["C", 0.8333, 0.0, 0.1211], ["C", 0.6667, 0.1667, 0.1211], ["C", 0.8333, 0.5, 0.1211], ["C", 0.0, 0.8333, 0.1211], ["C", 0.0, 0.3333, 0.1211], ["Si", 0.1667, 0.6667, 0.1614], ["Si", 0.3333, 0.0, 0.1614], ["Si", 0.1667, 0.1667, 0.1614], ["Si", 0.3333, 0.5, 0.1614], ["Si", 0.5, 0.8333, 0.1614], ["Si", 0.5, 0.3333, 0.1614], ["Si", 0.6667, 0.6667, 0.1614], ["Si", 0.8333, 0.0, 0.1614], ["Si", 0.6667, 0.1667, 0.1614], ["Si", 0.8333, 0.5, 0.1614], ["Si", 0.0, 0.8333, 0.1614], ["Si", 0.0, 0.3333, 0.1614], ["C", 1.0, 0.5, 0.1747], ["C", 0.1667, 0.8333, 0.1747], ["C", 0.0, 0.0, 0.1747], ["C", 0.1667, 0.3333, 0.1747], ["C", 0.3333, 0.6667, 0.1747], ["C", 0.3333, 0.1667, 0.1747], ["C", 0.5, 0.5, 0.1747], ["C", 0.6667, 0.8333, 0.1747], ["C", 0.5, 1.0, 0.1747], ["C", 0.6667, 0.3333, 0.1747], ["C", 0.8333, 0.6667, 0.1747], ["C", 0.8333, 0.1667, 0.1747], ["Si", 1.0, 0.5, 0.2152], ["Si", 0.1667, 0.8333, 0.2152], ["Si", 0.0, 0.0, 0.2152], ["Si", 0.1667, 0.3333, 0.2152], ["Si", 0.3333, 0.6667, 0.2152], ["Si", 0.3333, 0.1667, 0.2152], ["Si", 0.5, 0.5, 0.2152], ["Si", 0.6667, 0.8333, 0.2152], ["Si", 0.5, 1.0, 0.2152], ["Si", 0.6667, 0.3333, 0.2152], ["Si", 0.8333, 0.6667, 0.2152], ["Si", 0.8333, 0.1667, 0.2152], ["C", 0.1667, 0.6667, 0.2286], ["C", 0.3333, 0.0, 0.2286], ["C", 0.1667, 0.1667, 0.2286], ["C", 0.3333, 0.5, 0.2286], ["C", 0.5, 0.8333, 0.2286], ["C", 0.5, 0.3333, 0.2286], ["C", 0.6667, 0.6667, 0.2286], ["C", 0.8333, 0.0, 0.2286], ["C", 0.6667, 0.1667, 0.2286], ["C", 0.8333, 0.5, 0.2286], ["C", 0.0, 0.8333, 0.2286], ["C", 0.0, 0.3333, 0.2286], ["H", 0.1667, 0.6667, 0.2515], ["H", 0.3333, 0.0, 0.2515], ["H", 0.1667, 0.1667, 0.2515], ["H", 0.3333, 0.5, 0.2515], ["H", 0.5, 0.8333, 0.2515], ["H", 0.5, 0.3333, 0.2515], ["H", 0.6667, 0.6667, 0.2515], ["H", 0.8333, 0.0, 0.2515], ["H", 0.6667, 0.1667, 0.2515], ["H", 0.8333, 0.5, 0.2515], ["H", 0.0, 0.8333, 0.2515], ["H", 0.0, 0.3333, 0.2515], ["P", 0.495, 0.738, 0.6421], ["O", 0.8611, 0.7961, 0.6637], ["O", 0.5975, 0.0121, 0.8355], ["O", 0.9047, 0.2146, 0.7394], ["P", 0.6709, 0.6604, 0.9512], ["O", 0.0695, 0.6323, 0.7726], ["O", 0.8156, 0.9909, 0.8422], ["Si", 0.9989, 0.8772, 0.8773], ["P", 0.0782, 0.2991, 0.7413], ["O", 0.5385, 0.3442, 0.7463], ["O", 0.0014, 0.0197, 0.9615], ["O", 0.584, 0.3037, 0.7987], ["O", 0.4552, 0.6201, 0.6619], ["O", 0.52, 0.0285, 0.6172], ["O", 0.906, 0.3142, 0.7893], ["O", 0.1213, 0.4694, 0.9279], ["Si", 0.6615, 0.1664, 0.6316], ["O", 0.9607, 0.9295, 0.9068], ["O", 0.7093, 0.6659, 0.8149], ["O", 0.4686, 0.9641, 0.9643], ["O", 0.9825, 0.1835, 0.918], ["O", 0.631, 0.7961, 0.621], ["O", 0.181, 0.3355, 0.6182], ["O", 0.1299, 0.9415, 0.6658], ["O", 0.5758, 0.6832, 0.8593], ["O", 0.345, 0.039, 0.9249], ["Si", 0.9716, 0.3063, 0.8192], ["O", 0.9614, 0.4785, 0.9674], ["Si", 0.4672, 0.0432, 0.8444], ["O", 0.6519, 0.1895, 0.7614], ["O", 0.0533, 0.0164, 0.8552], ["O", 0.9105, 0.5739, 0.664], ["O", 0.3429, 0.1803, 0.9657], ["Si", 0.2151, 0.8611, 0.6545], ["Si", 0.3212, 0.335, 0.6333], ["O", 0.0517, 0.3998, 0.6684], ["P", 0.5404, 0.2461, 0.7671], ["O", 0.1805, 0.6979, 0.6622], ["Si", 0.8221, 0.3344, 0.9536], ["O", 0.1997, 0.6528, 0.8677], ["O", 0.0233, 0.3907, 0.878], ["P", 0.2589, 0.4947, 0.9443], ["O", 0.5365, 0.9793, 0.7092], ["P", 0.8209, 0.6492, 0.8311], ["O", 0.7584, 0.4849, 0.8386], ["O", 0.0896, 0.4681, 0.8298], ["O", 0.1906, 0.3582, 0.9657], ["P", 0.1646, 0.4953, 0.8602], ["O", 0.1598, 0.8902, 0.7835], ["O", 0.6778, 0.3295, 0.9661], ["P", 0.0134, 0.7426, 0.7803], ["P", 0.5206, 0.9899, 0.6789], ["P", 0.3297, 0.949, 0.7859], ["O", 0.1188, 0.8339, 0.8845], ["P", 0.9707, 0.0352, 0.8289], ["O", 0.5324, 0.2145, 0.8506], ["Si", 0.3266, 0.9025, 0.9435], ["O", 0.8089, 0.6668, 0.9665], ["O", 0.0172, 0.5065, 0.6211], ["O", 0.6824, 0.6629, 0.9206], ["O", 0.9588, 0.9476, 0.8043], ["O", 0.6382, 0.1422, 0.6657], ["P", 0.5233, 0.6018, 0.8327], ["O", 0.6693, 0.3134, 0.6195], ["Si", 0.9899, 0.3337, 0.9104], ["Si", 0.9954, 0.9608, 0.6555], ["O", 0.4921, 0.4355, 0.8354], ["Si", 0.2521, 0.8025, 0.8853], ["O", 0.1854, 0.8404, 0.9645], ["O", 0.9634, 0.6927, 0.8133], ["O", 0.3659, 0.7024, 0.6202], ["O", 0.301, 0.6289, 0.9653], ["O", 0.5461, 0.8838, 0.6589], ["Si", 0.1056, 0.2805, 0.6763], ["O", 0.6644, 0.7956, 0.9653], ["O", 0.7253, 0.0784, 0.8843], ["O", 0.3893, 0.0996, 0.7698], ["O", 0.3816, 0.8546, 0.7763], ["O", 0.9047, 0.7375, 0.7613], ["O", 0.1241, 0.2878, 0.7108], ["O", 0.4838, 0.3116, 0.92], ["O", 0.3854, 0.9398, 0.8706], ["O", 0.8064, 0.1656, 0.6201], ["O", 0.54, 0.5256, 0.9672], ["Si", 0.5855, 0.3586, 0.8313], ["O", 0.8276, 0.1928, 0.9662], ["P", 0.0385, 0.557, 0.7417], ["O", 0.3259, 0.1918, 0.6206], ["O", 0.2677, 0.3197, 0.6657], ["Si", 0.8252, 0.2815, 0.7588], ["O", 0.278, 0.4597, 0.8636], ["O", 0.1385, 0.2555, 0.7643], ["O", 0.8298, 0.2319, 0.8399], ["O", 0.4363, 0.6122, 0.81], ["O", 0.8741, 0.7358, 0.8594], ["P", 0.3575, 0.1887, 0.9319], ["Si", 0.0415, 0.5395, 0.6553], ["O", 0.4662, 0.4693, 0.6191], ["O", 0.3746, 0.9702, 0.6675], ["O", 0.3533, 0.9964, 0.8182], ["P", 0.8056, 0.632, 0.6544], ["O", 0.0798, 0.6541, 0.7175], ["O", 0.9993, 0.1054, 0.669], ["O", 0.6585, 0.5328, 0.663], ["O", 0.3743, 0.5114, 0.9258], ["O", 0.2964, 0.7883, 0.918], ["O", 0.0426, 0.2019, 0.8237], ["O", 0.8732, 0.4384, 0.744], ["O", 0.1201, 0.4674, 0.7442], ["P", 0.7403, 0.0772, 0.8535], ["O", 0.1915, 0.854, 0.6201], ["Si", 0.0319, 0.0698, 0.9278], ["O", 0.8449, 0.3357, 0.92], ["O", 0.2062, 0.1624, 0.9221], ["O", 0.9943, 0.9856, 0.6212], ["O", 0.8376, 0.6566, 0.6209]]}, "definitions": "The barrier for holes is the channel's valence edge less the insulator's, and that for electrons is the insulator's conduction edge less the channel's. By our own rule, the glass's valence edge passes over one filled level for every 20 anions, which in oxides usually puts it 0.2 to 0.7 eV under the highest, and with nitrogen can put it further. Its conduction edge passes over up to as many empty levels that are spread over fewer than ten atoms.", "run_times": ["r²SCAN and HSE06 on the channel's crystal (8 atoms): 8 s on 16 vCPUs (Intel Xeon).", "melt, quench and vibrations of the glass with PET-MAD, 6 runs (117 atoms): 1,514 to 3,008 s each on 4 vCPUs (AMD EPYC, Intel Xeon).", "r²SCAN relaxation of the glass in the DFT code, 6 runs (117 atoms): 183 to 1,057 s each on 16 vCPUs (AMD EPYC).", "levels of the glass in the DFT code, once with HSE06 and twice with dielectric-dependent PBE0, 6 runs (117 atoms): 254 to 480 s each on 16 vCPUs (AMD EPYC).", "melt and quench of the insulator on the channel with PET-MAD, 10 runs (284 atoms): 768 to 2,045 s each on 16 vCPUs (AMD EPYC, Intel Xeon).", "r²SCAN relaxation of the stack in the DFT code, 10 runs (380 atoms): 212 to 652 s each on 16 vCPUs (AMD EPYC, Intel Xeon)."]}